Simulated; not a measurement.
{"formula": "Cu2NiGeO4", "space_group": "P2/m", "property": "magnetic ground state among collinear orders", "method": {"name": "r²SCAN+U (U = 2.4 eV on Ni)", "program": "dft", "known_error": "On oxides and halides with a U in our tests, it told rightly whether a magnet has a net moment or is an antiferromagnet in 158 of 184, missed measured ordered moments by 0.3 μB on average, and gave an order to 10 of 11 that really have none. Its competing phases and elements may have used one too. Put on one zero, their energies agreed within 0.13 meV per atom in nine of ten, but about one magnetic run in fifty ended in another state."}, "notes": ["The moments are spins alone, and a site's is that within a sphere whose radius is about 0.4 of its atom's shortest bond.", "A label such as O1 counts that element's sites, in the structure's order.", "r²SCAN binds monovalent Cu in oxides too weakly against divalent Cu and the metal, by about 0.1 eV for each Cu atom in our test against measurement. So it makes Cu₂O unstable against CuO and Cu, though the real one is stable.", "In our tests on oxides of divalent Mn or Ni, the gap in r²SCAN with a U was mostly too narrow, by up to 1.8 eV."], "caution": "Some of these results are doubtful; see the notes after them.", "values": {"magnetic_order": "antiferromagnetic", "kind_of_order_is_decided_in_this_method": true, "net_moment_μB_per_formula_unit": 0.0, "site_moments_μB": {"Ni": [1.67, -1.67], "O1": [0.08, -0.08], "O2": [0.04, -0.04]}, "list_of_orders": [{"order": "the ground state's order (spins opposed in none of the Ni–Ni pairs at 2.94 Å, all at 5.17 Å and all at 5.99 Å)", "energy_meV_per_magnetic_atom": -5.1}, {"order": "spins opposed in none of the Ni–Ni pairs at 2.94 Å, all at 5.17 Å and none at 5.99 Å", "energy_meV_per_magnetic_atom": -5.0}, {"order": "spins opposed in half of the Ni–Ni pairs at 2.94 Å, all at 5.17 Å and none at 5.99 Å", "energy_meV_per_magnetic_atom": -0.6}, {"order": "spins opposed in none of the Ni–Ni pairs at 2.94 Å, none at 5.17 Å and all at 5.99 Å", "energy_meV_per_magnetic_atom": -0.1}, {"order": "parallel spins", "energy_meV_per_magnetic_atom": 0}, {"order": "spins opposed in all of the Ni–Ni pairs at 2.94 Å, none at 5.17 Å and all at 5.99 Å", "energy_meV_per_magnetic_atom": 0.3}]}, "structure": {"cell": {"a": 5.168, "b": 2.938, "c": 5.985, "beta": 108.31}, "sites": [["Cu", "1a", 0, 0, 0], ["Cu", "1e", 0.5, 0.5, 0], ["Ni", "1f", 0, 0.5, 0.5], ["Ge", "1g", 0.5, 0, 0.5], ["O", "2m", 0.1328, 0, 0.3251], ["O", "2n", 0.4137, 0.5, 0.6767]], "relaxed_in": "r²SCAN+U (U = 2.4 eV on Ni)", "starting_structure": "a guess, made by putting other elements into another crystal's structure, and relaxing or resizing it with learned potentials"}, "ground_state": {"method": "r²SCAN+U", "program": "dft", "energy_above_hull_meV_per_atom": 6}, "notes_on_the_results": {"notes": ["By their coarse meshes of k-points, the list's energies can be several meV off.", "Spins are parallel out to 2.94 Å, and opposed in all of the Ni–Ni pairs at 5.17 Å and in none at 5.88 Å. The spins form alternating (1 0 −1) layers, 4.5 Å apart.", "This is the lowest state found from ten collinear starts. The list's distances and energies, per Ni, are from rougher runs with fewer k-points, on the structure relaxed from parallel spins. With the full k-points, and relaxed only where that promised a gain, this state lies 5.1 meV per Ni below parallel spins. Relaxing this order promised next to no gain, so its structure is the one to which the parallel start relaxed. The list leaves out further states, from +0.7 up."]}}